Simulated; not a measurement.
{"formula": "C18H20CuN6O8", "space_group": "P-1", "property": "Bader charges", "method": {"name": "r²SCAN+rVV10, with Bader's analysis of the density", "program": "our DFT code", "known_error": "In our tests on over 100 crystals, our DFT code's and VASP's mean charges of an element differed by 0.01 e in the median, and by about 0.3 e at most, in perchlorates, where our DFT code's match a calculation with all the electrons."}, "notes": ["Sites are numbered by element in the order of the structure's list, and are given only where an element's atoms differ by 0.05 e or more.", "A Bader charge is not an oxidation state: in a salt it's usually smaller, and in an alloy it also counts how the atoms share the space.", "Our own script averages the atoms' charges, and gives any maximum of the density on a bond between two like atoms of a non-metal or metalloid to those atoms.", "The remaining notes are on the crystal's structure and ground state.", "r²SCAN binds monovalent Cu in oxides too weakly against divalent Cu and the metal, by about 0.1 eV for each Cu atom in our test against measurement. So it makes Cu₂O unstable against CuO and Cu, though the real one is stable.", "Without a U, the gap in r²SCAN+rVV10 of a compound with moments on an open d shell can be several times too narrow.", "r²SCAN+rVV10 can choose the wrong magnetic order, or give one to a crystal that really has none."], "caution": "The crystal's structure or ground state is in some doubt; see the notes after the results.", "structure": {"cell": {"a": 6.122, "b": 6.78, "c": 11.851, "alpha": 82.87, "beta": 89.21, "gamma": 71.63}, "sites": [["Cu", "1a", 0, 0, 0], ["C", "2i", 0.0024, 0.7836, 0.4529], ["C", "2i", 0.0457, 0.8761, 0.2477], ["C", "2i", 0.0614, 0.3274, 0.3523], ["C", "2i", 0.148, 0.2426, 0.4618], ["C", "2i", 0.1749, 0.6139, 0.6716], ["C", "2i", 0.2368, 0.7345, 0.4766], ["C", "2i", 0.2833, 0.5142, 0.786], ["C", "2i", 0.3103, 0.0104, 0.7998], ["C", "2i", 0.3198, 0.6492, 0.5854], ["O", "2i", 0.1538, 0.5053, 0.8697], ["O", "2i", 0.2174, 0.2015, 0.0607], ["O", "2i", 0.2811, 0.7382, 0.0178], ["O", "2i", 0.4995, 0.4447, 0.7921], ["N", "2i", 0.0803, 0.1379, 0.6599], ["N", "2i", 0.0945, 0.044, 0.8418], ["N", "2i", 0.3087, 0.0667, 0.6894], ["H", "2i", 0.1009, 0.3041, 0.0996], ["H", "2i", 0.1781, 0.3515, 0.2861], ["H", "2i", 0.2311, 0.8224, 0.2469], ["H", "2i", 0.2381, 0.2864, -0.0091], ["H", "2i", 0.2526, 0.6324, 0.9761], ["H", "2i", 0.3303, 0.1953, 0.4817], ["H", "2i", 0.3539, 0.7624, 0.4118], ["H", "2i", 0.3665, 0.6642, 0.0905], ["H", "2i", 0.4665, 0.9424, 0.8519], ["H", "2i", 0.5011, 0.6075, 0.6061]], "relaxed_in": "r²SCAN+rVV10", "starting_structure": "a measured one from the Crystallography Open Database"}, "values": {"mean_charges_e": {"Cu": 1.26, "C": 0.46, "O": -1.26, "N": -0.99, "H": 0.33}, "charges_of_unlike_sites_e": {"C1": 0.33, "C2": 1.08, "C3": -0.03, "C4": 0.01, "C5": -0.02, "C6": -0.01, "C7": 1.72, "C8": 1.04, "C9": -0.01, "N1": -0.95, "N2": -1.29, "N3": -0.73, "H1": 0.62, "H2": 0.09, "H3": 0.2, "H4": 0.62, "H5": 0.62, "H6": 0.09, "H7": 0.08, "H8": 0.65, "H9": 0.22, "H10": 0.09}, "mean_basin_volumes_Å3": {"Cu": 9.4, "C": 9.0, "O": 17.0, "N": 12.5, "H": 4.0}}, "ground_state": {"method": "r²SCAN+rVV10", "program": "our DFT code", "energy_above_hull_meV_per_atom": 205, "magnetic_order": "ferromagnetic", "kind_of_order_is_decided_in_this_method": false}, "notes_on_the_results": {"notes": ["The remaining notes are on the crystal's structure and ground state.", "The magnetic order is undecided, since the lowest states are too close to rank with confidence.", "The gap depends on the order: in r²SCAN+rVV10 and on the same k-points, another state, with opposed spins and no net moment, has a gap that is 0.08 eV wider."]}, "run_times": {"this_property": ["Our DFT code, r²SCAN+rVV10 single point with Bader charges (53 atoms, 96 k-points, spin-polarised): 1.9 min on 16 vCPUs (AMD EPYC)."]}}